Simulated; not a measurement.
{"formula": "LaMn3Ge2", "space_group": "P6_3/mmc", "property": "relaxed structure and formation energy", "method": {"name": "r²SCAN", "program": "dft", "known_error": "On magnetic metals in our tests, it missed measured formation enthalpies by 0.08 eV per atom and volumes by 2% on average. Its competing phases and elements may have used any of our builds. Put on one zero, their energies agreed within 0.13 meV per atom in nine of ten, but about one magnetic run in fifty ended in another state."}, "notes": ["A learned potential took the relaxation's first steps, and DFT finished it. No distortion of lower symmetry was looked for, except any that an order of spins or orbitals brings, so the crystal may be unstable against one.", "The hull is built from a list of measured and predicted phases of these elements, in the same method. Most of those were relaxed by a learned potential and then loosely by DFT, which in a few left the potential's cell as it was.", "In our tests the cohesive energies of 22 transition metals missed by 0.4 eV per atom on average, and a compound carries its elements' errors in proportion.", "The states at the Fermi level are averaged over about 0.1 eV.", "A label such as Mn1 counts that element's sites, in the structure's order.", "The formation energy is relative to double hcp La, antiferromagnetic δ-Mn (lower in r²SCAN than its usual form) and diamond Ge.", "Our list of phases has no other structure of this formula, so none was compared.", "r²SCAN can give a metal moments that are too large, or that the real one lacks, and can choose the wrong order.", "r²SCAN's large moments on Mn made several metals' volumes over 5% too large in our tests."], "values": {"formation_energy_eV_per_atom": -0.491, "energy_above_hull_meV_per_atom": 53, "cohesive_energy_eV_per_atom": 4.05, "band_gap_eV": 0.0, "states_at_fermi_level_per_eV_per_atom": 0.63, "unenhanced_sommerfeld_coefficient_mJ_per_K2_per_mol_of_atoms": 1.49, "density_g_per_cm3": 6.46, "volume_Å3_per_atom": 19.24, "magnetic_order": "ferrimagnetic", "kind_of_order_is_decided_in_this_method": true, "net_moment_μB_per_formula_unit": 3.14, "dimensions_of_bonding": 3, "is_polar": false, "nearest_neighbours_Å": {"Mn–Ge": 2.55, "Mn–Mn": 2.69, "La–Ge": 3.18}, "neighbours": {"La": "6 Ge at 3.18 Å and 8 Mn (6 at 3.58 and 2 at 3.62 Å)", "Mn1": "6 Mn at 2.69 Å, 6 Ge at 2.97 Å and 2 La at 3.62 Å", "Mn2": "4 Ge (3 at 2.55 and 1 at 2.67 Å), 3 Mn at 2.69 Å and 3 La at 3.58 Å [3 more Mn at 3.23 Å]", "Ge": "7 Mn (3 at 2.55, 1 at 2.67 and 3 at 2.97 Å) and 3 La at 3.18 Å"}, "shortest_distances_of_other_pairs_Å": {"Ge–Ge": 3.97}, "lowest_mixture_of_other_formulas": [{"formula": "LaMn2Ge2", "space_group": "I4/mmm", "share_of_atoms": 0.833, "formation_energy_eV_per_atom": -0.653, "structure_is_from": "the Materials Project"}, {"formula": "Mn", "share_of_atoms": 0.167}], "energy_above_that_mixture_meV_per_atom": 53}, "structure": {"cell": {"a": 4.291, "c": 14.474}, "sites": [["La", "2b", 0, 0, 0.25], ["Mn", "2a", 0, 0, 0], ["Mn", "4f", "1/3", "2/3", 0.0716], ["Ge", "4f", "1/3", "2/3", 0.6127]], "relaxed_in": "r²SCAN", "before_relaxation": {"source": "a calculated one from the Alexandria database", "space_group": "P6_3/mmc", "cell": {"a": 4.104, "c": 14.293}, "sites": [["La", "2b", 0, 0, 0.25], ["Mn", "2a", 0, 0, 0], ["Mn", "4f", "1/3", "2/3", 0.0593], ["Ge", "4f", "1/3", "2/3", 0.6107]]}}, "run_times": {"relaxation_and_ground_state": ["The learned potential PET-OMat, first guess at the structure, which DFT may not use (12 atoms): 13 s on 4 vCPUs (AMD EPYC).", "r²SCAN single point, 15 runs (12 atoms, spin-polarised): from 18 s to 57 s (both of those: 192 k-points, light settings) on 4 vCPUs (Intel Xeon), summing to 9.4 min.", "r²SCAN single point, 6 runs (spin-polarised): from 17 s (24 atoms, 96 k-points, light settings) to 31 s (12 atoms, 576 k-points) on 16 vCPUs (Intel Xeon), summing to 2.2 min.", "r²SCAN relaxation, 5 runs (spin-polarised): from 25 s (12 atoms, 576 k-points, 4 steps) to 82 s (24 atoms, 84 k-points, 6 steps) on 16 vCPUs (Intel Xeon), summing to 3.3 min.", "r²SCAN single point with band energies (12 atoms, 576 k-points, bands at 101 k-points, spin-polarised): 26 s on 16 vCPUs (Intel Xeon).", "Together these used 2.2 vCPU-hours."]}}